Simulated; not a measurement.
{"material": "amorphous La₅₉Al₂₂Ti₁₁Nb₈ oxide", "nominal_atomic_percent": {"Al": 8.35, "La": 22.39, "Nb": 3.04, "O": 62.05, "Ti": 4.17}, "how_its_cells_were_made": "The learned potential PET-MAD-S 1.6 cooled 6 melts of about 100 atoms (starting temperature 3500 to 3800 K) at 76 to 84 K/ps, with its pressure corrected to DFT's, to 45% of their starting temperature, and then to 300 K in a few ps. VASP, in r²SCAN+rVV10 without spin, then relaxed each glass's atoms and volume at 0 K. Springs kept the hot anions from pairing. So fast a quench leaves more disorder than a real glass has, and the composition may really crystallise or unmix.", "cells": 6, "density": {"method": "The volume that VASP's r²SCAN+rVV10 gave after the learned potential's quench.", "known_error": "It was 4% from the measured density (root mean square) in 45 oxide glasses and dense films.", "g_per_cm3": 5.43}, "thermal_conductivity": {"method": "Calculated by the harmonic theory of Allen and Feldman, in r²SCAN+rVV10 without spin, by our plane-wave PAW DFT code. That relaxed each cell's atoms again at its volume, to 0.003 eV/Å, and found its force constants by perturbation theory, at 500 eV and Γ. They were interpolated to 4×4×4 wavevectors, with the long-ranged forces of the Born charges. A mode's diffusivity sums its couplings to the others by the heat flux, and we gave that sum's delta function a Gaussian's standard deviation of 0.95 to 1 meV, which is four spacings of the lower half of the modes. The modes have Bose–Einstein statistics, and the structure is frozen at every temperature. Anharmonicity, the long free paths of sound waves, any electrons' heat and a film's interfaces are left out.", "known_error": "It usually reads low, and it failed its check on films. For about 55 bulk oxide glasses at room temperature, it gave a median 0.8 of the measured value, and 0.65 to 1.1 for eight in ten. About a quarter of those were measured as diffusivities, which we multiplied by our own heat capacities. For 19 oxide and nitride films the median was 0.8 too, but that range was 0.5 to 1.6, and it predicted the changes between one laboratory's films no better than assuming none. In–Zn and In–Ga–Zn oxides read 0.45 to 0.75, and no oxide of Hf or Zr could be checked. Other temperatures are nearly unchecked, and the cold values can be much lower still, as Si₃N₄'s was at 100 K.", "numerical_tests": "In tests on three to fourteen oxide cells each, other k-points, a higher cutoff or HSE06 moved the value at 300 K by under 2%. Twice the atoms moved Al₂O₃'s by 2%, and SiO₂'s by −1 ± 8%. VASP's force constants, with our own sum, agreed within 3% in two cells.", "at_300_k_w_per_m_k": 0.753, "its_standard_error_over_the_cells": 0.002, "by_cell_at_300_k_w_per_m_k": {"1": 0.751, "2": 0.755, "3": 0.748, "4": 0.748, "5": 0.756, "6": 0.76}, "thermal_diffusivity_at_300_k_mm2_per_s": 0.343, "by_temperature_w_per_m_k": {"100 K": 0.398, "150 K": 0.538, "200 K": 0.637, "250 K": 0.705, "300 K": 0.753, "400 K": 0.812, "500 K": 0.845, "600 K": 0.864}}, "minimum_thermal_conductivity": {"method": "Cahill and Pohl's formula, for comparison, with the speeds of sound from Voigt's averages of VASP's r²SCAN+rVV10 elastic constants. For those a learned potential proposed how the ions follow a strain.", "known_error": "For about 75 oxides and nitrides, the value at 300 K was a median 1.0 times the measured one, and 0.7 to 1.6 for eight in ten. Such cells' Young's moduli average about a fifth under the measured ones, so the speeds are probably a tenth low.", "longitudinal_and_transverse_speeds_km_per_s": [4.97, 2.53], "at_300_k_w_per_m_k": 0.84, "at_high_temperature_w_per_m_k": 0.93}, "thermodynamics": {"method": "Our harmonic sums over the same r²SCAN+rVV10 modes of our DFT code, at constant volume.", "known_error": "They weren't checked against measurements. They leave out anharmonicity, expansion, the glass transition and the configurational entropy.", "heat_capacity_j_per_g_k": {"100 K": 0.185, "150 K": 0.267, "200 K": 0.328, "250 K": 0.372, "300 K": 0.404, "400 K": 0.445, "500 K": 0.468, "600 K": 0.482}, "vibrational_entropy_at_300_k_j_per_k_and_mole_of_atoms": 22.0, "zero_point_energy_mev_per_atom": 63.5}, "vibrations": {"method": "Our sums over the same harmonic r²SCAN+rVV10 modes and Allen–Feldman diffusivities of our DFT code, with the cells pooled. A participation ratio is 1 where all atoms share a mode's energy equally.", "known_error": "They weren't checked against measurements. In four cells of various glasses, VASP's wavenumbers agreed within about 5 cm⁻¹ (root mean square). So small a cell describes the lowest band poorly, and overstates a localised mode's participation ratio.", "columns": ["per cent of the modes", "their mean diffusivity in mm²/s", "per cent of the conductivity at 300 K", "their mean participation ratio at Γ", "per cent of the infrared intensity at Γ, by the Born charges of every cell"], "by_wavenumber_per_cm": {"0 to 50": [2.4, 0.761, 6.8, 0.17, 0.3], "50 to 100": [9.4, 0.488, 17.0, 0.22, 1.5], "100 to 150": [10.7, 0.39, 15.2, 0.29, 4.4], "150 to 200": [9.8, 0.315, 10.9, 0.4, 7.4], "200 to 250": [9.0, 0.268, 8.2, 0.41, 9.6], "250 to 300": [8.8, 0.28, 8.0, 0.38, 8.6], "300 to 350": [8.4, 0.322, 8.3, 0.37, 11.2], "350 to 400": [7.6, 0.328, 7.2, 0.37, 9.4], "400 to 450": [6.1, 0.331, 5.4, 0.35, 6.4], "450 to 500": [4.8, 0.335, 4.0, 0.32, 4.3], "500 to 550": [4.0, 0.278, 2.5, 0.27, 5.3], "550 to 600": [3.1, 0.276, 1.7, 0.2, 5.8], "600 to 650": [3.0, 0.205, 1.1, 0.19, 5.9], "650 to 700": [3.2, 0.207, 1.1, 0.19, 6.4], "700 to 750": [3.7, 0.222, 1.2, 0.17, 6.4], "750 to 800": [3.0, 0.21, 0.8, 0.16, 3.6], "800 to 850": [2.1, 0.128, 0.3, 0.09, 2.1], "850 to 900": [0.7, 0.081, 0.1, 0.04, 1.2], "900 to 950": [0.2, 0.032, 0.0, 0.03, 0.3]}}, "dielectric_response": {"method": "Perturbation theory in r²SCAN+rVV10 by our DFT code, on a shifted 2×2×2 mesh, with the ions' part from the harmonic modes at Γ. One soft mode can dominate that part in a cell, so these are medians over every cell.", "known_error": "These weren't themselves checked against measurements. In 356 oxide cells both constants were a median 2% above those of a method in VASP, whose static constant erred by about 25% against measured oxides. That one was 1.6 to 1.8 times too high for five of nine films with much La or Zr, and only 0.4 to 0.6 of the four highest measured constants, those of Nb₂O₅, SrTa₂O₆, LaLuO₃ and a bismuth borate.", "electronic_dielectric_constant": 4.04, "static_dielectric_constant": 21.7, "mean_born_charges_e": {"Al": 2.73, "La": 4.13, "Nb": 5.34, "O": -2.4, "Ti": 4.21}}, "run_times": ["r²SCAN+rVV10 relaxation, perturbation theory with a field and Allen–Feldman sums in our DFT code, 6 runs (100 to 103 atoms): 381 to 653 s each on 16 vCPUs (AMD EPYC)."]}